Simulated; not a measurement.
{"formula": "MgTaPt6", "space_group": "P4/mmm", "property": "plasma frequency and Fermi velocity", "method": {"name": "r²SCAN", "program": "The DFT code and BoltzTraP2 26.3.1", "known_error": "In our tests on 28 metals, its plasma frequencies missed the measured ones by 13% in the median and were mostly too high, most of all in the magnets Fe and FeSn, at 1.7 and 2.6 times the measured."}, "notes": ["BoltzTraP2 interpolated the bands from 1014 irreducible k-points. The sums over the Fermi surface are at 300 K, without spin–orbit coupling. The plasma frequency is Drude's, unscreened. All electrons are taken to have one mean free path λ, which isn't calculated. Correlations that make electrons heavier are left out."], "values": {"plasma_frequency_eV": 3.43, "rms_fermi_velocity_1e5_m_per_s": 3.82, "resistivity_times_mean_free_path_1e-16_ohm_m2": 18.4, "lowest_plasma_frequency_eV": 3.2, "highest_plasma_frequency_eV": 3.54, "resistivity_times_mean_free_path_along_best_axis_1e-16_ohm_m2": 17.6, "resistivity_times_mean_free_path_along_worst_axis_1e-16_ohm_m2": 20.1}, "structure": {"cell": {"a": 3.959, "c": 7.852}, "sites": [["Mg", "1a", 0, 0, 0], ["Ta", "1b", 0, 0, 0.5], ["Pt", "1c", 0.5, 0.5, 0], ["Pt", "1d", 0.5, 0.5, 0.5], ["Pt", "4i", 0, 0.5, 0.2551]], "relaxed_in": "r²SCAN", "starting_structure": "a calculated one from the Alexandria database"}, "ground_state": {"method": "r²SCAN", "program": "dft", "energy_above_hull_meV_per_atom": 0, "magnetic_order": "none"}, "notes_on_the_results": {"notes": ["The plasma frequency is 3.54 eV in the ab plane and 3.20 along c, with a root mean square of 3.43. On their own k-mesh, these sums have 0.47 states per eV and atom at the Fermi level.", "The resistivity times λ is 17.6 × 10⁻¹⁶ Ω m² in the ab plane and 20.1 along c, with a harmonic mean of 18.4."]}, "run_times": {"this_property": ["r²SCAN single point with band energies, 2 runs (8 atoms, 384 k-points): 17 s (bands at 72 k-points) and 19 s (bands at 168 k-points) on 4 vCPUs (AMD EPYC).", "r²SCAN single point with band energies, 5 runs (8 atoms, 384 k-points): from 11 s (bands at 320 k-points) to 19 s (bands at 1,014 k-points) on 16 vCPUs (AMD EPYC), summing to 69 s.", "BoltzTraP2, band interpolation and Boltzmann transport, 4 runs (8 atoms, 8 bands): from 6 s (72 irreducible k-points) to 13 s (1,014 irreducible k-points) on 4 vCPUs (Intel Xeon), summing to 36 s.", "Together these used 23 vCPU-minutes."]}}